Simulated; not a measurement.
{"fragment": "MoO2F2", "formula": "MoO2F2", "face": "Mo(111)", "about": "Part of a network of reactions for the thermal atomic layer deposition of Mo on itself. The slab was cut from the crystal at rev-vdW-DF2's lattice (a = 3.149 Å), and is 9.7 Å thick, with its lowest 50% of atoms held. In rev-vdW-DF2 its surface energy is 8% above that of the lowest face that was tried, (110). In rev-vdW-DF2's tests of this slab with Cl, CO and an adatom, a finer k-mesh than the energies' moved an energy of adsorption by up to 0.03 eV (1.5%), a wider cell (where the site was the same) by 0.010 eV (0.6%), and more held layers by 0.06 eV (3.7%), where the percentages are of those energies' mean size.", "method": "Plane-wave PAW DFT. rev-vdW-DF2 made the structures and vibrations, from starts that learned potentials proposed, and r²SCAN+rVV10, optB88-vdW and RPBE are single points on those structures. optB88-vdW is close kin to rev-vdW-DF2, so their agreement shows little, and RPBE has no dispersion, so it binds large fragments too weakly. A star marks what is adsorbed. Each fragment is alone in its cell on a clean face, where a film that grows is crowded and rough. Energies are electronic, with no zero-point energy unless they say so. The slab is Mo84, with its lowest 42 atoms held, in a cell of 1.20 nm² by 25 Å, with a dipole correction. Its k-mesh is 2×2 shifted for structures and 3×3 shifted for energies, which are extrapolated from a Gaussian smearing of 0.2 eV. Each energy had a search for lower electronic states. rev-vdW-DF2's also tested for a magnet, and the other methods have spin only where it found one. Free molecules and solids were relaxed in rev-vdW-DF2 too, in cells and meshes of their own, and each method has one cutoff for them and the slab. Atoms count as bonded within 1.22 times the sum of their covalent radii plus 0.1 Å, and hollows of different stacking aren't told apart. Wavenumbers are with the slab held still, so by the reduced mass the stretch of a bond to one of its atoms is too low, by up to about half where that atom is much the lighter.", "search": "The learned potential PET-MAD relaxed 112 starts, which were made by bringing the free molecule down onto the face, and as that could put its centre on the slab, 72 more that were docked. It then tried 96 changes to the lowest. Another learned potential relaxed 144 more starts. DFT relaxed 3 of the proposed structures.", "known_errors": ["Against 9 binding energies of H, O and small molecules on Ru, Rh and Ir, derived from measurements, the mean absolute error was 0.33 eV (29% of the mean size) in rev-vdW-DF2, 0.49 (43%) in r²SCAN+rVV10, 0.33 (29%) in optB88-vdW and 0.29 (25%) in RPBE. In rev-vdW-DF2, all of them were too strong. RPBE's error is mostly that of NH₃ and two alkanes, which it binds too weakly or not at all. In rev-vdW-DF2, 7 differences between them of over 0.2 eV (0.61 on average) were 25% off, and 100% had the right sign. So rev-vdW-DF2 missed our pass mark (0.2 eV and 25%, with differences under 50% off and 85% right in sign). Trends between faces are barely tested. No measured case had a halogen, a precursor or a large ligand, or was on Mo or a compound.", "In all 26 whole reactions that were checked against tabulated enthalpies (of metal halides, carbonyls and RuO₄), all four methods put the way from the gaseous precursor to the film too far uphill, by a mean 1.6 to 1.9 eV a molecule (47% to 57% of the mean size). Their spread doesn't show this error, and how it's shared among the steps is unknown.", "A random 75 early fragments were searched again, about three times as hard and from another seed. In rev-vdW-DF2 that found a state over 0.1 eV lower (3% of a mean formation energy) in 6 of them, by at most 0.8 eV. The larger ones among them had had about 50 to 65 starts on PET-MAD, where later ones have 112."], "first_starts_that_became_something_else_on_PET-MAD": {"MoO2F* + F*": 8, "MoOF2* + O*": 2}, "adsorption_energy_eV": {"reaction": "MoO2F2(g) → MoO2F2*", "rev-vdW-DF2": -5.49, "r²SCAN+rVV10": -6.21, "optB88-vdW": -5.46, "RPBE": -3.85, "range": "2.36 eV, 45% of their mean size (0.75 eV without RPBE)", "signs": "agree"}, "formation_energy_eV": {"reaction": "Mo(solid) + 2 HF(g) + 2 H2O(g) → MoO2F2* + 3 H2(g)", "rev-vdW-DF2": -5.92, "r²SCAN+rVV10": -6.44, "optB88-vdW": -6.24, "RPBE": -4.57, "range": "1.87 eV, 32% of their mean size (0.52 eV without RPBE)", "signs": "agree"}, "desorption": {"about": "Whole, by detailed balance with an ideal gas, assuming that every collision sticks with no barrier, on 15 sites a nm². It may react sooner. The adsorbate's atoms vibrate harmonically on a rigid slab, with imaginary modes and those under 50 cm⁻¹ raised to that, which understates the entropy of what is loosely bound.", "°C": [200, 300, 400], "rev-vdW-DF2_zero_point_change_on_adsorbing_eV": 0.01, "free_energy_of_adsorption_at_10_Pa_eV": {"rev-vdW-DF2": [-4.05, -3.76, -3.47], "r²SCAN+rVV10": [-4.76, -4.47, -4.18], "optB88-vdW": [-4.02, -3.73, -3.44], "RPBE": [-2.41, -2.11, -1.82]}, "log10_rate_constant_per_s": {"rev-vdW-DF2": [-39.4, -29.3, -22.2], "r²SCAN+rVV10": [-46.9, -35.6, -27.6], "optB88-vdW": [-39.0, -29.0, -22.0], "RPBE": [-21.9, -14.8, -9.9], "range": [25.0, 20.8, 17.7], "range_without_RPBE": [7.9, 6.6, 5.6]}}, "in_rev-vdW-DF2": {"bonded": "Mo to 7 Mo; F to 1 Mo (×2); O to 2 Mo (×2)", "bonds_to_the_slab_Å": {"Mo1–Mo(s)": [2.58, 2.66, 2.93, 2.94, 3.07, 3.07, 3.28], "F2–Mo(s)": [2.09], "F3–Mo(s)": [2.09], "O4–Mo(s)": [2.06, 2.1], "O5–Mo(s)": [2.07, 2.1]}, "own_bonds_Å": {"Mo1–F2": 2.08, "Mo1–F3": 2.09, "Mo1–O4": 1.99, "Mo1–O5": 1.99}, "bader_charge_e": -2.17, "bader_charges_e": {"Mo1": 1.3, "F2": -0.69, "F3": -0.69, "O4": -1.05, "O5": -1.04}, "work_function_eV": {"clean": 4.27, "with_it": 4.68}, "d_band_centre_of_the_bonded_atoms_when_clean_eV": -0.17, "largest_move_of_a_slab_atom_Å": 0.2, "wavenumbers_cm-1": "100 117 176 180 186 295 304 331 339 393 416 426 449 526 539", "poses_and_their_eV_above_it_on_the_structures_mesh": [["Mo to 7 Mo; F to 1 Mo (×2); O to 2 Mo (×2)", 0.0], ["Mo to 7 Mo; F to 2 Mo; F to 1 Mo; O to 2 Mo (×2)", 0.26], ["Mo to 7 Mo; F to 2 Mo; F to 1 Mo; O to 2 Mo; O to 1 Mo", 0.31]], "structure_Å": "Mo1 0.00 0.00 1.09; F2 -0.34 1.85 1.99; F3 1.88 -0.08 2.00; O4 -1.98 -0.15 1.25; O5 0.11 -1.98 1.25; Mo(s) 0.09 0.11 -1.49; Mo(s) 0.96 -2.38 -0.60; Mo(s) 1.79 2.06 -0.73; Mo(s) -2.50 0.63 -0.59; Mo(s) 2.75 -0.29 0.11; Mo(s) -1.62 -1.86 0.08; Mo(s) -0.70 2.68 0.11"}, "run_times": ["a search for a fragment's poses with the learned potential PET-MAD (89 atoms): 1,261 s on 16 vCPUs (Intel Xeon).", "relaxations with a learned potential, and not DFT (89 atoms): 34 s on one shared H100.", "rev-vdW-DF2 relaxation of a slab, 4 runs (84 to 89 atoms): 71 to 305 s each on 16 vCPUs (AMD EPYC, Intel Xeon).", "rev-vdW-DF2 single point on a slab, with a search for lower electronic states, 3 runs (84 to 89 atoms): 55 to 1,121 s each on 16 vCPUs (AMD EPYC, Intel Xeon).", "r²SCAN+rVV10 single point on a slab, with a search for lower electronic states, 2 runs (84 to 89 atoms): 183 to 406 s each on 16 vCPUs (AMD EPYC).", "optB88-vdW single point on a slab, with a search for lower electronic states, 2 runs (84 to 89 atoms): 81 to 211 s each on 16 vCPUs (Intel Xeon).", "RPBE single point on a slab, with a search for lower electronic states, 2 runs (84 to 89 atoms): 97 to 168 s each on 16 vCPUs (AMD EPYC, Intel Xeon).", "rev-vdW-DF2 force constants of an adsorbate by finite differences in the DFT code (89 atoms): 1,852 s on 16 vCPUs (Intel Xeon)."]}